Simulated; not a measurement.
{"formula": "Ga2O3", "space_group": "R-3c", "property": "a dopant's or impurity's charge states, levels and formation energy", "of": {"defect": "interstitial Cu"}, "series": ["Guests between the atoms in Ga2O3 (R-3c)", "Cu between the atoms in different crystals"], "results": {"r²SCAN": {"method": {"name": "r²SCAN supercell at one k-point, searched from several starting structures in PBEsol, corrected for its size, and set against HSE06's band edges, with the energies of the states that are stable or nearly so from a larger supercell of 190 atoms", "program": "VASP 6.6.1 for the supercells and the alignment of the band edges, and our DFT code for the host's permittivities, gap in HSE06 and competing phases, with our own scripts for the search, the relaxations and the size correction", "known_error": "As it's run here, against 10 measured levels of interstitials (all in Si or Ge), this method was 0.08 eV off on average, or 7% of the gap (18% at worst), where guessing mid-gap is 27% off. Any that it didn't find in the gap (2) count as at its edge. That passed our mark. The tests of the method as it's run here weren't blind: the calculation, and our rules for which values count, were refined after results on those cases had been seen, though nothing was fitted to them. Formation energies were checked only for 8 interstitial 3d metals in Si, and were 0.43 eV (16%) from measured ones on average, and mostly too low.", "formation_energies": "They are VASP's, all lowered by 0.18 eV, which is our DFT code's difference from it on single points at a charge of +2, each with its own elements. That is because VASP's PAW files here are lighter."}, "values": {"host_band_gap_in_HSE06_eV": 4.64, "stable_charges": [3, 2, 1, 0], "further_charges_may_be_stable": true, "transition_levels": [{"charges": "+3/+2", "above_valence_band_eV": 1.48, "below_conduction_band_eV": 3.16}, {"charges": "+2/+1", "above_valence_band_eV": 2.75, "below_conduction_band_eV": 1.89}, {"charges": "+1/0", "rests_on": "a hydrogen-like model with r²SCAN's band mass", "above_valence_band_eV": 4.62, "below_conduction_band_eV": 0.02, "kind": "shallow donor"}], "formation_energy_with_fermi_level_at_valence_band_top_eV": {"+3": -3.75, "+2": -2.27, "+1": 0.47, "0": 5.09}, "formation_energy_with_fermi_level_in_mid_gap_eV": 2.36, "growth_for_these_energies": {"favours_the_defect": "most", "chemical_potentials_from_elements_at_0_K_eV": {"Cu": 0.0}, "in_equilibrium_with": ["elemental Cu"]}, "unpaired_electrons": {"+3": 2, "+2": 1, "+1": 0}, "capture_of_a_carrier": {"charge_before": 1, "captures": "hole", "zero_phonon_line_eV": 2.74, "relaxation_energy_eV": 1.2, "mean_phonon_energy_meV": 56, "huang_rhys_factor": 21.5, "classical_barrier_to_nonradiative_capture_eV": 0.5, "emission_peak_if_radiative_eV": 1.55, "emission_width_at_300_K_eV": 0.68}}, "bader_charges": {"method": "Bader's partition of r²SCAN's density in our DFT code, on VASP's structures and spins, in units of e. They are usually much smaller than formal charges.", "by_the_cell's_charge": {"+3": {"guest": 1.36, "nearest_neighbours": [{"element": "Ga", "count": 2, "mean_charge": 2.0, "in_the_perfect_crystal": 2.01}, {"element": "O", "count": 6, "mean_charge": -1.25, "in_the_perfect_crystal": -1.34}]}, "+2": {"guest": 1.12, "nearest_neighbours": [{"element": "Ga", "count": 2, "mean_charge": 1.98, "in_the_perfect_crystal": 2.01}, {"element": "O", "count": 6, "mean_charge": -1.31, "in_the_perfect_crystal": -1.34}]}, "+1": {"guest": 0.68, "nearest_neighbours": [{"element": "Ga", "count": 2, "mean_charge": 1.94, "in_the_perfect_crystal": 2.01}, {"element": "O", "count": 6, "mean_charge": -1.32, "in_the_perfect_crystal": -1.34}]}}}, "second_code": {"method": "Our DFT code repeated the stable states in r²SCAN as single points on VASP's structures and spins, with its own PAW files and its own energies of the elements. It then searched each for a lower electronic state, with the spin free and the atoms held. The structures, the band edges, any change in a larger supercell and any hydrogen-like estimate are taken from the first calculation, so those aren't checked.", "levels_above_valence_band": {"(+3/+2)": {"VASP_eV": 1.48, "dft_eV": 1.57, "difference_as_percent_of_the_gap": 2.1}, "(+2/+1)": {"VASP_eV": 2.75, "dft_eV": 2.84, "difference_as_percent_of_the_gap": 2.1}}, "formation_energy_from_the_elements_in_mid_gap": {"VASP_eV": 2.54, "dft_eV": 2.36, "difference_as_percent": -7.0}, "search_by_charge": {"+3": "It found no state more than 0.05 eV lower.", "+2": "It found no state more than 0.05 eV lower.", "+1": "It found no state more than 0.05 eV lower."}}, "g0w0": {"method": "Our DFT code ran G₀W₀ from r²SCAN, without spin–orbit coupling, on the host's own cell, with a k-mesh of 3×3×3, and on the defect's closed shells, with the supercell's 80 sites and one k-point. A closed shell's quasiparticle gives the level with the atoms held, and our own code corrects that for the cell's size, taking its charge as a point. VASP's energy of the relaxation that follows is added where an electron leaves, and subtracted where one arrives. A level that takes several electrons at once is the mean of its steps. These levels weren't converged in the cell's size or checked against measurements, and a d or f level can depend strongly on the functional from which G₀W₀ starts.", "host's_gap_eV": 5.32, "levels": {"(+2/+1)": {"r²SCAN's_level_as_percent_of_HSE06's_gap": 59, "G₀W₀'s_level_above_its_valence_band_eV": 3.21, "as_percent_of_its_gap": 60, "steps": [{"from_charge": 1, "to_charge": 2, "G₀W₀'s_level_with_the_atoms_held_eV": 2.06, "r²SCAN's_relaxation_energy_eV": 1.2, "change_in_a_larger_supercell_eV": -0.05}]}}}}, "HSE06": {"method": {"name": "HSE06 supercell at one k-point, with the atoms relaxed from where r²SCAN left them after a search in PBEsol, and corrected for its size, with r²SCAN's changes of energy in a larger supercell of 190 atoms", "program": "Our DFT code, after the semilocal runs in VASP 6.6.1, with our own scripts for the search, the relaxations and the size correction", "known_error": "As it's run here, against 9 measured levels of interstitials (all in Si or Ge), this method was 0.13 eV off on average, or 12% of the gap (28% at worst), where guessing mid-gap is 26% off. Any that it didn't find in the gap (2) count as at its edge. That missed our pass mark, since it lacked over a fifth of the levels. It gave no value for 1 more. The tests of the method as it's run here weren't blind: the calculation, and our rules for which values count, were refined after results on those cases had been seen, though nothing was fitted to them."}, "values": {"host_band_gap_eV": 4.64, "stable_charges": [3, 2, 1, 0], "further_charges_may_be_stable": true, "transition_levels": [{"charges": "+3/+2", "above_valence_band_eV": 1.12, "below_conduction_band_eV": 3.52}, {"charges": "+2/+1", "above_valence_band_eV": 2.8, "below_conduction_band_eV": 1.84}, {"charges": "+1/0", "rests_on": "a hydrogen-like model with r²SCAN's band mass", "above_valence_band_eV": 4.62, "below_conduction_band_eV": 0.02, "kind": "shallow donor"}], "capture_of_a_carrier": {"charge_before": 1, "captures": "hole", "zero_phonon_line_eV": 2.8, "relaxation_energy_eV": 1.44, "mean_phonon_energy_meV": 60, "huang_rhys_factor": 23.8, "classical_barrier_to_nonradiative_capture_eV": 0.32, "emission_peak_if_radiative_eV": 1.36, "emission_width_at_300_K_eV": 0.76}}}, "DD-RSH-CAM": {"method": {"name": "DD-RSH-CAM supercell at one k-point, with the atoms relaxed from where r²SCAN left them after a search in PBEsol, and corrected for its size, with r²SCAN's changes of energy in a larger supercell of 190 atoms", "program": "Our DFT code, after the semilocal runs in VASP 6.6.1, with our own scripts for the search, the relaxations and the size correction", "known_error": "As it's run here, against 9 measured levels of interstitials (all in Si or Ge), this method was 0.23 eV off on average, or 20% of the gap (54% at worst), and mostly too high, where guessing mid-gap is 26% off. Any that it didn't find in the gap (2) count as at its edge. That missed our pass mark, since it lacked over a fifth of the levels. It gave no value for 1 more. The tests of the method as it's run here weren't blind: the calculation, and our rules for which values count, were refined after results on those cases had been seen, though nothing was fitted to them."}, "values": {"host_band_gap_eV": 5.89, "stable_charges": [3, 2, 1, 0], "further_charges_may_be_stable": true, "transition_levels": [{"charges": "+3/+2", "above_valence_band_eV": 1.66, "below_conduction_band_eV": 4.24}, {"charges": "+2/+1", "above_valence_band_eV": 4.46, "below_conduction_band_eV": 1.43}, {"charges": "+1/0", "rests_on": "a hydrogen-like model with r²SCAN's band mass", "above_valence_band_eV": 5.87, "below_conduction_band_eV": 0.02, "kind": "shallow donor"}], "capture_of_a_carrier": {"charge_before": 3, "captures": "electron", "zero_phonon_line_eV": 4.24, "relaxation_energy_eV": 1.33, "mean_phonon_energy_meV": 75, "huang_rhys_factor": 17.6, "classical_barrier_to_nonradiative_capture_eV": 1.6, "emission_peak_if_radiative_eV": 2.91, "emission_width_at_300_K_eV": 0.78}}}}, "agreement": "The functionals r²SCAN, HSE06 and DD-RSH-CAM agree that this defect can turn positive (a donor level), and that it is stable at a charge of +3, +2, +1 and 0. A level counts here however deep it is, and needn't dope the crystal. Further charges may be stable in each. Of the levels that can be compared, (+2/+1) differs most: r²SCAN, HSE06 and DD-RSH-CAM put it 59%, 60% and 76% of the way up their gaps, and differ by 17% of the gap. These results aren't independent: the hybrids start from r²SCAN's structures and spins, or from each other's, and try no other charge, and r²SCAN takes HSE06's band edges.", "formation_energy_from_the_elements_in_mid_gap": {"about": "The guest comes from its element at 0 K, and any atom that it replaces returns to its own, so no compound limits their chemical potentials. The Fermi level is in the middle of HSE06's gap, and each method has its own lowest charge there. The elements have r²SCAN's structures and magnetic orders in each method, but for weak moments and moves worth under 0.05 eV, and any change that r²SCAN found in a larger supercell is added in each. Unless it's noted otherwise, the r²SCAN and rev-vdW-DF2 values are VASP's, shifted by our DFT code's difference from it on single points in r²SCAN. The HSE06 value comes from the same code and supercells as its levels, with no dispersion forces. The rev-vdW-DF2 value comes from single points in VASP on r²SCAN's structures and spins, at each charge within 0.5 eV of the lowest in r²SCAN. HSE06's and rev-vdW-DF2's formation energies haven't been checked against measurements.", "r²SCAN": {"program": "VASP, shifted towards our DFT code", "charge": 2, "energy_eV": 2.36}, "HSE06": {"program": "our DFT code", "charge": 2, "energy_eV": 2.25, "by_charge_with_fermi_level_at_valence_band_top_eV": {"+3": -3.5, "+2": -2.39, "+1": 0.41}}, "rev-vdW-DF2": {"program": "VASP, shifted towards our DFT code", "charge": 2, "energy_eV": 2.65}, "agreement": {"on_the_sign": "they agree", "spread_eV": 0.4, "spread_as_percent_of_the_mean_size": 17}}, "explaining_quantities": {"about": "These are for the first supercell, and the charges that came out stable, except those whose energy is only an estimate. Each functional relaxes from the last one's structure, and stops once it's predicted to gain under 8 meV more (16 in r²SCAN, after its first step), so distances may be a few hundredths of an Å off its own minimum, or still the last one's. One k-point can split bonds that should be equal, by as much as 6% for a soft centre in a narrow gap, and so a splitting of that size doesn't show a real distortion. A guest's move off its site may be false too. Orbitals are Kohn–Sham ones at the supercell's one k-point, which misses the band edges, and count from that functional's own valence-band top with no correction for the cell's charge, so they aren't transition levels. The nearest atoms needn't all be bonded.", "host_band_edges_on_r²SCAN's_structure_with_the_mean_potentials_aligned": {"r²SCAN": {"valence_band_top_eV": 0.0, "conduction_band_bottom_eV": 3.54}, "HSE06": {"valence_band_top_eV": -0.8, "conduction_band_bottom_eV": 3.83}}, "host_static_permittivity_in_r²SCAN_principal_values": [12.3, 12.3, 18.1], "r²SCAN": {"moments_and_shares": "within VASP's atomic spheres", "by_charge": {"+3": {"nearest_atoms_Å": {"O": [1.97, 1.97, 1.97, 1.97, 1.97, 1.97], "Ga": [2.36, 2.36]}, "largest_move_of_a_host_atom_Å": 0.42, "the_cell's_moment_μB": 2, "moment_on_the_guest_μB": 0.9, "highest_filled_orbital": {"eV": -0.07, "percent_on_the_guest": 20}, "lowest_empty_orbital": {"eV": 1.41, "percent_on_the_guest": 52}}, "+2": {"nearest_atoms_Å": {"O": [1.97, 1.97, 2.0, 2.0, 2.13, 2.13], "Ga": [2.31, 2.31]}, "largest_move_of_a_host_atom_Å": 0.37, "the_cell's_moment_μB": 1, "moment_on_the_guest_μB": 0.61, "highest_filled_orbital": {"eV": 1.39, "percent_on_the_guest": 62}, "lowest_empty_orbital": {"eV": 2.23, "percent_on_the_guest": 66}}, "+1": {"nearest_atoms_Å": {"O": [2.05, 2.05, 2.12, 2.13, 2.21, 2.21], "Ga": [2.23, 2.24]}, "largest_move_of_a_host_atom_Å": 0.29, "the_cell's_moment_μB": 0, "highest_filled_orbital": {"eV": 2.67, "percent_on_the_guest": 80}, "lowest_empty_orbital": {"eV": 4.62, "percent_on_the_guest": 2}}}}, "HSE06": {"moments_and_shares": "Hirshfeld's and Voronoi's, in our DFT code", "by_charge": {"+3": {"nearest_atoms_Å": {"O": [1.95, 1.95, 1.95, 1.95, 1.95, 1.95], "Ga": [2.37, 2.37]}, "largest_move_of_a_host_atom_Å": 0.42, "the_cell's_moment_μB": 2, "moment_on_the_guest_μB": 1.02, "highest_filled_orbital": {"eV": -0.16, "percent_on_the_guest": 2}, "lowest_empty_orbital": {"eV": 2.84, "percent_on_the_guest": 50}}, "+2": {"nearest_atoms_Å": {"O": [1.96, 1.96, 1.99, 1.99, 2.13, 2.13], "Ga": [2.32, 2.32]}, "largest_move_of_a_host_atom_Å": 0.38, "the_cell's_moment_μB": 1, "moment_on_the_guest_μB": 0.71, "highest_filled_orbital": {"eV": 0.72, "percent_on_the_guest": 37}, "lowest_empty_orbital": {"eV": 4.22, "percent_on_the_guest": 68}}, "+1": {"nearest_atoms_Å": {"O": [2.06, 2.06, 2.12, 2.12, 2.2, 2.2], "Ga": [2.24, 2.24]}, "largest_move_of_a_host_atom_Å": 0.29, "the_cell's_moment_μB": 0, "highest_filled_orbital": {"eV": 2.1, "percent_on_the_guest": 68}, "lowest_empty_orbital": {"eV": 5.72, "percent_on_the_guest": 2}}}}, "DD-RSH-CAM": {"moments_and_shares": "Hirshfeld's and Voronoi's, in our DFT code", "by_charge": {"+3": {"nearest_atoms_Å": {"O": [1.93, 1.93, 1.93, 1.93, 1.93, 1.93], "Ga": [2.38, 2.38]}, "largest_move_of_a_host_atom_Å": 0.43, "the_cell's_moment_μB": 2, "moment_on_the_guest_μB": 1.28, "highest_filled_orbital": {"eV": -0.18, "percent_on_the_guest": 0}, "lowest_empty_orbital": {"eV": 5.37, "percent_on_the_guest": 61}}, "+2": {"nearest_atoms_Å": {"O": [1.96, 1.96, 1.99, 1.99, 2.11, 2.11], "Ga": [2.34, 2.34]}, "largest_move_of_a_host_atom_Å": 0.39, "the_cell's_moment_μB": 1, "moment_on_the_guest_μB": 0.84, "highest_filled_orbital": {"eV": 0.27, "percent_on_the_guest": 20}, "lowest_empty_orbital": {"eV": 7.02, "percent_on_the_guest": 1}}, "+1": {"nearest_atoms_Å": {"O": [2.07, 2.07, 2.11, 2.11, 2.16, 2.16], "Ga": [2.25, 2.25]}, "largest_move_of_a_host_atom_Å": 0.3, "the_cell's_moment_μB": 0, "highest_filled_orbital": {"eV": 1.57, "percent_on_the_guest": 56}, "lowest_empty_orbital": {"eV": 7.07, "percent_on_the_guest": 1}}}}}, "structure": {"host": {"relaxed_in": "r²SCAN", "relaxed_by": "our DFT code", "cell": {"a": 4.986, "c": 13.444}, "sites": [["Ga", "12c", 0, 0, 0.1446], ["O", "18e", 0.3036, 0, 0.25]], "starting_structure": "a measured one from the Crystallography Open Database"}, "defect_in_r²SCAN": {"supercell_vectors_Å": [[-4.986, -8.635, 0.0], [-9.971, 0.0, 0.0], [-4.986, -2.878, -8.962]], "the_16_nearest_atoms_from_the_guest_by_charge_Å": {"+3": [["O", -0.77, 1.43, -1.11], ["O", 0.77, -1.43, 1.11], ["O", 1.62, -0.06, -1.11], ["O", -1.62, 0.06, 1.11], ["O", -0.86, -1.38, -1.11], ["O", 0.86, 1.38, 1.12], ["Ga", 0.0, 0.0, 2.36], ["Ga", 0.0, 0.0, -2.36], ["Ga", 2.55, 1.48, -0.31], ["Ga", -0.01, 2.95, 0.31], ["Ga", 2.56, -1.47, 0.31], ["Ga", -2.55, -1.48, 0.31], ["Ga", -2.56, 1.47, -0.31], ["Ga", 0.01, -2.95, -0.31], ["O", 1.48, 2.86, -1.1], ["O", -1.48, -2.86, 1.1]], "+2": [["O", -0.75, 1.45, -1.1], ["O", 0.75, -1.45, 1.1], ["O", 1.66, -0.08, -1.12], ["O", -1.66, 0.08, 1.12], ["O", -0.95, -1.48, -1.21], ["O", 0.95, 1.48, 1.21], ["Ga", 0.02, 0.04, 2.31], ["Ga", -0.02, -0.04, -2.31], ["Ga", 2.55, -1.46, 0.31], ["Ga", -2.54, -1.47, 0.28], ["Ga", 2.54, 1.47, -0.28], ["Ga", -2.55, 1.46, -0.31], ["Ga", 0.01, 2.94, 0.34], ["Ga", -0.01, -2.94, -0.34], ["O", -1.49, -2.86, 1.1], ["O", 1.49, 2.86, -1.1]], "+1": [["O", 0.84, 1.44, 1.19], ["O", 1.66, -0.15, -1.19], ["O", 0.67, -1.64, 1.16], ["O", -0.92, 1.51, -1.17], ["O", -1.09, -1.53, -1.17], ["O", -1.88, 0.05, 1.16], ["Ga", -0.15, -0.07, 2.23], ["Ga", -0.15, -0.07, -2.23], ["Ga", 2.43, 1.41, -0.31], ["Ga", 2.41, -1.52, 0.3], ["Ga", -0.13, 2.87, 0.3], ["Ga", -0.12, -2.97, -0.31], ["Ga", -2.65, 1.4, -0.3], ["Ga", -2.64, -1.51, 0.3], ["O", 3.1, 0.08, 1.11], ["O", 1.38, 2.81, -1.11]]}}}, "notes": {"on all the methods": ["Charges from +3 to −1 were calculated, in a supercell of 80 atoms whose images lie 10.0 Å apart. There, at one mean-value k-point, away from Γ, VASP relaxed 36 defect structures with PBEsol, and then, with r²SCAN, the best at each charge that the defect held. A relaxation stops, often at its first step in the second functional, once it is predicted to gain under 4 meV more in the first or 8 meV in the second (16 after its first step), and that gain is counted. One that runs out of steps may have up to 50 meV left. The size correction (after Kumagai and Oba) uses a static permittivity of 12.3 to 18.1 by axis. Of the structures in PBEsol, 20 began from random places, at charges of +3, +2 and +1. Where PBEsol left other forms near the best there, the lowest few were relaxed in r²SCAN too. That stage found no clearly lower state that is counted.", "No charge more positive than +3 was calculated, though it may reach one, so a level may be missing, and the formation energy too high.", "Only its likeliest places and some random ones were calculated, so a lower one may have been missed.", "A guest that takes a host atom's site, and leaves that atom between the others, can count as this defect too, but the search often misses such forms. The values aren't compared with those of the two as separate defects, which may cost less.", "Only the nearest neighbours are listed, so longer bonds may be left out.", "Every value leaves out spin–orbit coupling, which in r²SCAN hardly changes the host's gap.", "The host was relaxed with its symmetry kept. On a coarser k-mesh that both codes took, VASP's gap with the supercell's PAW files differs from our DFT code's in HSE06 by −0.019 eV (−0.4%), and in DD-RSH-CAM by −0.041 eV (−0.7%). The conduction-band bottom is set by our DFT code's gap, so depths below it from VASP's cells would change by as much against VASP's own.", "DD-RSH-CAM's share of exact exchange comes from the electronic permittivity in r²SCAN, and wasn't made self-consistent. Fitted to the screening in the random-phase approximation on r²SCAN's bands, its inverse range is 1.53 Å⁻¹.", "The search can still miss a lower structure. In 91 settled defects of a random sample, twelve further random starting structures at each charge that they held lowered the least energy at some Fermi level by over 0.1 eV in 11, in r²SCAN's first supercell. The median of those falls was 0.4 eV (17% of the gap), and the largest 1.9 eV. Counting unstable charges too, 27 of 424 states fell by over 0.1 eV. This record's values include no such further random structures.", "To scale any error here, 0.1 eV is 2.2% of this crystal's gap in HSE06. The tests and other runs of ours that the methods' notes cite mostly used earlier builds of the programs."], "on r²SCAN": ["Aligned by the mean electrostatic potential, HSE06's valence-band top lies 0.80 eV below r²SCAN's, and its conduction-band bottom 0.29 eV above r²SCAN's, whose gap is 3.54 eV with the supercell's settings. Unless it is said below, a deep level stays put while those edges move, so its depth changes by that edge's shift.", "With r²SCAN, VASP also relaxed the states that are stable or nearly so in a larger supercell, of 190 atoms whose images lie 13.3 Å apart, and corrected them likewise. That changed their energies by +0.04 eV at +3, +0.06 eV at +2 and +0.01 eV at +1. The results include those changes, while the structures and the relaxation that follows a capture are the first cell's. Any other charge takes the change of the nearest one that was repeated. Counting from the valence-band top, the first cell alone gave (+3/+2) at 1.46 eV; (+2/+1) at 2.79 eV; (+1/0) shallow, about 0.018 eV from the conduction-band bottom by a hydrogen-like model.", "The level (+1/0) is shallow: no deeper state of its electron was found by a search that began in PBEsol, and a hydrogen-like model with a calculated band mass of 0.26 free-electron masses binds it by roughly 0.018 eV.", "At a charge of +1, it has 6 O at 2.05 to 2.21 Å and 2 Ga at 2.24 Å. At a charge of +2, with one unpaired electron and 61% of the atoms' spin on one Cu, it has 6 O at 1.97 to 2.13 Å and 2 Ga at 2.31 Å. At a charge of +3, with two unpaired electrons and 46% of the atoms' spin on one Cu, it has 6 O at 1.97 Å and 2 Ga at 2.36 Å.", "At a charge of +1 the defect can capture a hole from the valence-band top, which frees 2.74 eV. The atoms then move, by 2.3 amu^½ Å in mass-weighted distance, and give 1.20 eV to phonons, so the emission peaks at 1.55 eV. Of that relaxation, 0.41 eV is the correction for the cell's size, mostly for the ions' polarisation beyond it. The motion and its forces are only those within the cell. By the forces that set off that motion, the phonons' mean energy is 56 meV, and so the Huang–Rhys factor is 21. That makes the band 0.61 eV wide at half its height in the cold, and 0.68 eV at 300 K. The two states' parabolas cross 0.50 eV up, which is the classical barrier to capture without light. Any error in HSE06's gap passes into these energies. Stiff modes rule the phonons' mean energy, so the Huang–Rhys factor is a lower bound. This isn't the light of a transition within Cu's own d or f shells, which wasn't calculated. The hole is taken from its band's edge, though by this method it first traps itself in this crystal, by 0.56 eV, which would lower the zero-phonon line by as much. In our tests of an earlier version of this method in GaN, emission peaks were 0.15 to 0.9 eV too low, or 4 to 26% of its gap.", "Where Cu has a partly filled d or f shell, its levels are less sure, since r²SCAN misplaces such a shell.", "With the Fermi level less than 1.25 eV above the valence-band top its energy is below zero, so it would form until it had pushed the Fermi level back.", "The size correction reaches 1.7 eV in the first supercell, so the energy at a charge of +3 is less sure. HSE06 often makes so wide a gap too narrow, by a few tenths of an eV or, in the widest, by over 2 eV, so levels may lie further from one edge or both than is given, and one just inside the true gap may be missed. The edges' error also passes into the formation energies of charged states, and of those with a shallow or localised carrier.", "The chemical potentials rest on energies at 0 K in r²SCAN, by our DFT code, of the elements, the host and any competing phases, each relaxed within its symmetry and searched for lower magnetic states in small cells. Those phases were picked from lists of known and predicted crystals by earlier calculations and learned potentials' estimates, so one may have been missed. Unmeasured cells that seem to be only the host with a little of the guest weren't counted."], "on HSE06": ["Our DFT code then relaxed the perfect cell and four of the defect's structures in HSE06, on the same lattice. The perfect cell's atoms hardly moved. The valence-band top and the gap of 4.64 eV are HSE06's by our DFT code for the crystal's own cell, whose atoms were relaxed likewise, but on a k-mesh and with its symmetry kept. That hardly changed the gap.", "At each structure's end our DFT code searched for a lower electronic state, with the net spin free. The atoms were held in that search, so it can miss a state that is lower only once they have moved. For the states that count it found none more than 0.03 eV lower.", "With r²SCAN, VASP also relaxed the states that are stable or nearly so in a larger supercell, of 190 atoms whose images lie 13.3 Å apart, and corrected them likewise. That changed their energies by +0.04 eV at +3, +0.06 eV at +2 and +0.01 eV at +1. HSE06 wasn't run in that cell, and its energies at those charges are given the same changes. Any other charge takes the change of the nearest one that was repeated.", "As the Fermi level rises through the gap, the defect's charge goes from +3 to +2, then +1, then 0. (+3/+2) lies 1.12 eV above the valence-band top and 3.52 eV below the conduction-band bottom. (+2/+1) lies 2.80 eV above the valence-band top and 1.84 eV below the conduction-band bottom. (+1/0) is shallow: no deeper state of its electron was found, and a hydrogen-like model with a calculated band mass of 0.26 free-electron masses binds it by roughly 0.018 eV. No negative state was found to be stable in the gap.", "Counting from the valence-band top, the study from r²SCAN's energies, in the same gap, has (+3/+2) at 1.48 eV; (+2/+1) at 2.74 eV; (+1/0) shallow, about 0.018 eV from the conduction-band bottom by a hydrogen-like model.", "At a charge of +1, it has 6 O at 2.06 to 2.20 Å and 2 Ga at 2.24 Å. At a charge of +2, with one unpaired electron and 69% of the atoms' spin on one Cu, it has 6 O at 1.96 to 2.13 Å and 2 Ga at 2.32 Å. At a charge of +3, with two unpaired electrons and 51% of the atoms' spin on one Cu, it has 6 O at 1.95 Å and 2 Ga at 2.37 Å.", "In HSE06 some of the charge is in a band at a charge of 0, so that state is left out.", "The defect's own relaxation in HSE06 gained 0.03 eV at +3, 0.03 eV at +2 and 0.02 eV at +1.", "At a charge of +1 the defect can capture a hole from the valence-band top, which frees 2.80 eV. The atoms then move, by 2.3 amu^½ Å in mass-weighted distance, and give 1.44 eV to phonons, so the emission peaks at 1.36 eV. Of that relaxation, 0.43 eV is the correction for the cell's size, mostly for the ions' polarisation beyond it. The motion and its forces are only those within the cell. By the forces that set off that motion, the phonons' mean energy is 60 meV, and so the Huang–Rhys factor is 24. That makes the band 0.69 eV wide at half its height in the cold, and 0.76 eV at 300 K. The two states' parabolas cross 0.32 eV up, which is the classical barrier to capture without light. Any error in HSE06's gap passes into these energies. Stiff modes rule the phonons' mean energy, so the Huang–Rhys factor is a lower bound. This isn't the light of a transition within Cu's own d or f shells, which wasn't calculated. This hybrid's light, as it's calculated here, wasn't checked against measurement.", "Where Cu has a partly filled d or f shell, its levels are less sure, since its starting structures and spins come from semilocal functionals, and a hybrid too can misplace such a shell.", "These further numbers aren't settled. A state at a charge of 0 isn't counted, since some of the charge is in a band. If it is counted, then by HSE06's own states, at +3, +2, +1 and 0, (+1/0) lies 0.82 eV inside the conduction band. The energy of so spread an electron depends on the cell. At its one k-point, the perfect crystal's lowest empty level lies 1.18 eV above the conduction-band bottom, and the electron gains up to 0.17 eV by exchange with itself.", "A shallow level's depth isn't the hybrid's own, since the model takes the mass and permittivity that the study in r²SCAN used. HSE06 often makes so wide a gap too narrow, by a few tenths of an eV or, in the widest, by over 2 eV, so levels may lie further from one edge or both than is given, and one just inside the true gap may be missed."], "on DD-RSH-CAM": ["Our DFT code then relaxed the perfect cell and four of the defect's structures in DD-RSH-CAM, on the same lattice. The perfect cell's atoms moved by up to 0.01 Å, which gained 0.00 eV, and the defect's structures were given the same moves beforehand. The valence-band top and the gap of 5.89 eV are DD-RSH-CAM's by our DFT code for the crystal's own cell, whose atoms were relaxed likewise, but on a k-mesh and with its symmetry kept. That hardly changed the gap. DD-RSH-CAM's share of exact exchange falls from 100% at short range to 25% at long range, which is the inverse of the crystal's electronic permittivity, and is half way between at 0.3 Å.", "At each structure's end our DFT code searched for a lower electronic state, with the net spin free. The atoms were held in that search, so it can miss a state that is lower only once they have moved. For the states that count it found none more than 0.03 eV lower.", "With r²SCAN, VASP also relaxed the states that are stable or nearly so in a larger supercell, of 190 atoms whose images lie 13.3 Å apart, and corrected them likewise. That changed their energies by +0.04 eV at +3, +0.06 eV at +2 and +0.01 eV at +1. DD-RSH-CAM wasn't run in that cell, and its energies at those charges are given the same changes. Any other charge takes the change of the nearest one that was repeated.", "As the Fermi level rises through the gap, the defect's charge goes from +3 to +2, then +1, then 0. (+3/+2) lies 1.66 eV above the valence-band top and 4.24 eV below the conduction-band bottom. (+2/+1) lies 4.46 eV above the valence-band top and 1.43 eV below the conduction-band bottom. (+1/0) is shallow: no deeper state of its electron was found, and a hydrogen-like model with a calculated band mass of 0.26 free-electron masses binds it by roughly 0.018 eV. No negative state was found to be stable in the gap.", "Counting from the valence-band top, the study from r²SCAN's energies, in HSE06's gap of 4.6 eV, has (+3/+2) at 1.48 eV; (+2/+1) at 2.74 eV; (+1/0) shallow, about 0.018 eV from the conduction-band bottom by a hydrogen-like model. That puts (+3/+2) 3.16 eV and (+2/+1) 1.89 eV below HSE06's conduction-band bottom.", "At a charge of +1, it has 6 O at 2.07 to 2.16 Å and 2 Ga at 2.25 Å. At a charge of +2, with one unpaired electron and 81% of the atoms' spin on one Cu, it has 6 O at 1.96 to 2.11 Å and 2 Ga at 2.34 Å. At a charge of +3, with two unpaired electrons and 62% of the atoms' spin on one Cu, it has 6 O at 1.93 Å.", "In DD-RSH-CAM some of the charge is in a band at a charge of 0, so that state is left out.", "The defect's own relaxation in DD-RSH-CAM gained 0.12 eV at +3, 0.06 eV at +2 and 0.05 eV at +1.", "At a charge of +3 the defect can capture an electron from the conduction-band bottom, which frees 4.24 eV. The atoms then move, by 1.7 amu^½ Å in mass-weighted distance, and give 1.33 eV to phonons, so the emission peaks at 2.91 eV. Of that relaxation, 0.33 eV is the correction for the cell's size, mostly for the ions' polarisation beyond it. The motion and its forces are only those within the cell. By the forces that set off that motion, the phonons' mean energy is 75 meV, and so the Huang–Rhys factor is 18. That makes the band 0.74 eV wide at half its height in the cold, and 0.78 eV at 300 K. The two states' parabolas cross 1.6 eV up, which is the classical barrier to capture without light. Any error in DD-RSH-CAM's gap passes into these energies. Stiff modes rule the phonons' mean energy, so the Huang–Rhys factor is a lower bound. This isn't the light of a transition within Cu's own d or f shells, which wasn't calculated. This hybrid's light, as it's calculated here, wasn't checked against measurement.", "Where Cu has a partly filled d or f shell, its levels are less sure, since its starting structures and spins come from semilocal functionals, and a hybrid too can misplace such a shell.", "These further numbers aren't settled. A state at a charge of 0 isn't counted, since some of the charge is in a band. If it is counted, then by DD-RSH-CAM's own states, at +3, +2, +1 and 0, (+1/0) lies 0.57 eV inside the conduction band. The energy of so spread an electron depends on the cell. At its one k-point, the perfect crystal's lowest empty level lies 1.25 eV above the conduction-band bottom, and the electron gains up to 0.48 eV by exchange with itself.", "A shallow level's depth isn't the hybrid's own, since the model takes the mass and permittivity that the study in r²SCAN used. In our tests on oxides of Zn, Cd or main-group metals, DD-RSH-CAM's gap was usually wider than the measured one, in nine of them by 0.7 eV on average. So this gap may be too wide, and levels may lie nearer one edge or both than is given."]}, "run_times": ["HSE06 single point, with a search for lower states, in our DFT code (80 atoms): 212 s on 8 vCPUs (AMD EPYC).", "HSE06 relaxation, with a search for lower states, in our DFT code (80 atoms): 111 s on 8 vCPUs (AMD EPYC).", "HSE06 band edges of the host in our DFT code (10 atoms): 11 s on 16 vCPUs (AMD EPYC).", "HSE06 relaxation of the host's own cell in our DFT code (10 atoms): 19 s on 8 vCPUs (AMD EPYC).", "HSE06 relaxation, with a search for lower states, in our DFT code, 4 runs (81 atoms): 13 to 23 s each on one H200.", "DD-RSH-CAM single point, with a search for lower states, in our DFT code (80 atoms): 341 s on 8 vCPUs (AMD EPYC).", "DD-RSH-CAM relaxation, with a search for lower states, in our DFT code, 2 runs (80 to 81 atoms): 235 to 2,688 s each on 8 vCPUs (AMD EPYC, Intel Xeon).", "DD-RSH-CAM band edges of the host in our DFT code (10 atoms): 16 s on 16 vCPUs (AMD EPYC).", "DD-RSH-CAM relaxation of the host's own cell in our DFT code (10 atoms): 51 s on 8 vCPUs (AMD EPYC).", "DD-RSH-CAM band edges of the host in our DFT code (10 atoms): 34 s on 8 vCPUs (AMD EPYC).", "DD-RSH-CAM relaxation, with a search for lower states, in our DFT code, 4 runs (81 atoms): 24 to 43 s each on one H200.", "HSE06 single point, with a search for lower states, in our DFT code (81 atoms): 20 s on one H200.", "DD-RSH-CAM single point, with a search for lower states, in our DFT code (81 atoms): 56 s on one H200.", "HSE06 single point of a reference in our DFT code (1 atoms): 38 s on 8 vCPUs (AMD EPYC).", "r²SCAN single point, with a search for lower states, in our DFT code, 4 runs (80 to 81 atoms): 33 to 79 s each on 8 vCPUs (AMD EPYC).", "r²SCAN single point of a reference in our DFT code (1 atoms): 4 s on 8 vCPUs (AMD EPYC).", "G₀W₀ of the host in our DFT code (10 atoms): 5 s on 16 vCPUs (AMD EPYC).", "G₀W₀ of a doped supercell in our DFT code (81 atoms): 42 s on 16 vCPUs (AMD EPYC)."]}